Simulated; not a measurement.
{"formula": "CuCrO4", "space_group": "C2/c", "property": "refractive index and optical absorption", "method": {"name": "r²SCAN by independent particles, moved to HSE06's gap, without excitons, local fields, phonons or spin–orbit coupling", "program": "dft", "known_error": "We have no test on magnets, and in our tests on 54 other crystals with direct gaps over 1.2 eV, it missed the refractive index measured below the gap by 3% on average."}, "notes": ["The onsets share the error of HSE06's gap. In our tests on nine magnetic oxides of copper, HSE06's gap was always wider than the measured one, by 1.4 eV on average.", "The remaining notes are on the crystal's structure and ground state.", "r²SCAN can choose the wrong magnetic order, or give one to a crystal that really has none."], "caution": "Some of these results are doubtful; see the notes after them.", "structure": {"cell": {"a": 8.544, "b": 4.722, "c": 8.626, "beta": 90.81}, "sites": [["Cu", "4c", 0.25, 0.25, 0], ["Cr", "4e", 0, 0.0272, 0.25], ["O", "8f", 0.0586, 0.2286, 0.1063], ["O", "8f", 0.1454, 0.174, 0.8109]], "relaxed_in": "r²SCAN", "starting_structure": "a calculated one from the Open Quantum Materials Database"}, "values": {"refractive_index_at_long_wavelengths": 2.14, "electronic_permittivity": 4.58, "refractive_index_at_589_nm": 2.26, "refractive_index_at_589_nm_by_polarisation": {"along b": 2.08, "at 21° from c": 2.34, "at 20° from a": 2.35}, "birefringence_at_long_wavelengths": 0.238, "birefringence_at_589_nm": 0.278, "abbe_number": 12, "onset_of_direct_absorption_at_1_per_μm_eV": 2.89, "onset_above_band_gap_eV": 0.07, "onset_of_direct_absorption_at_10_per_μm_eV": 3.23, "direct_absorption_at_589_nm_per_μm": 0, "efficiency_of_an_ideal_solar_cell_0.5_μm_thick_by_direct_absorption_percent": 4.7}, "ground_state": {"method": "r²SCAN", "program": "dft", "energy_above_hull_meV_per_atom": 51, "magnetic_order": "antiferromagnetic"}, "notes_on_the_results": {"notes": ["Every transition is moved up by 1.84 eV, which makes the least direct gap 2.86 eV, as in HSE06. The band gap in HSE06 is 2.82 eV, and without phonons nothing is absorbed between the two.", "The transition across r²SCAN's least direct gap is forbidden or nearly so: its Kane energy 2|p|²/m is under 0.01 eV. No transition at that point up to 3.0 eV higher has a mean Kane energy of 1 eV.", "Some polarisation reaches 1 per μm at 2.86 eV, and at 3.22 eV all of them do, a spread of 0.36 eV. The first polarisation lies along b and the last at 21° from c, 90° apart. In between, the strongest absorption falls back to 1.6 per μm, at 3.02 eV.", "Up to 10 eV, the mean ε₂, smoothed by 0.1 eV, has peaks of 1.3 at 3.3 eV, 5.6 at 4.4 eV, 5.0 at 5.9 eV and 6.4 at 7.0 eV.", "Sunlight (AM1.5G) offers 2.9 mA/cm² above the band gap of 2.82 eV, of which a film 500 nm thick on a mirror, with no reflection at its front, absorbs 2.0. With only the radiative loss of a perfect absorber with that gap, a film's efficiency would be 4.7%. That is as uncertain as the absorption near the edge.", "The shift exceeds the gap that it corrects, so the strength of the absorption near the edge is uncertain. Where that absorption is strong, the index is uncertain too, even at long wavelengths. In a magnet one shift for all transitions is crude, and those within an ion's own shell, which colour many such crystals, are missing.", "The remaining notes are on the crystal's structure and ground state.", "The crystal's relaxation moved far from the starting structure.", "The crystal lies 51 meV per atom above another structure of this formula, one from our own calculations in space group C2/c too but with its atoms arranged differently.", "Another structure of this formula, one from the Materials Project in space group Cmcm, lies 39 meV per atom below the crystal.", "Without a U, the gap in r²SCAN of a compound with moments on an open d shell can be several times too narrow."]}, "run_times": {"this_property": ["HSE06 single point with band energies (24 atoms, 45 k-points, bands at 8 k-points, spin-polarised): 1.9 min on 16 vCPUs (AMD EPYC).", "r²SCAN single point with independent-particle optics (24 atoms, 120 k-points, 60-point k-mesh for the optics, 208 bands, k·p interpolation between the k-points, spin-polarised): 97 s on 16 vCPUs (AMD EPYC).", "r²SCAN single point with independent-particle optics (24 atoms, 120 k-points, 1 k-point for the optics, 52 empty bands, spin-polarised): 47 s on 16 vCPUs (AMD EPYC).", "Together these used 69 vCPU-minutes."]}}